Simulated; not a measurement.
{"formula": "TlPHS3", "space_group": "C2/m", "property": "electric field gradients and quadrupole couplings", "method": {"name": "r²SCAN", "program": "dft", "known_error": "In our tests on 74 crystals, 83 quadrupole couplings of various elements lay typically 10% from the measured ones, and within 25% four times in five, though small ones can be far off."}, "notes": ["The gradients are for atoms at rest. Vzz is the tensor's principal value of largest size. A coupling is the size of eQVzz/h, for the isotope's tabulated quadrupole moment Q (Stone, IAEA, INDC(NDS)-0833, 2021). A site's number counts its element's sites in the structure's order.", "Spin–orbit coupling is left out, which can move the gradients at and beside Tl. In our tests it moved some heavy elements' by next to nothing, and Bi's in Bi₂Se₃ by over half.", "We haven't compared a gradient at Tl with measurement, so the known error doesn't cover it.", "Our tests had no ²H.", "The remaining notes are on the crystal's structure and ground state.", "The gap in r²SCAN is typically 20 to 30% too narrow, by our tests."], "caution": "Some of these results are doubtful; see the notes after them.", "values": {"sites": {"Tl": {"Vzz_1e21_V_per_m2": 3.34, "asymmetry": 0.58}, "P": {"Vzz_1e21_V_per_m2": -1.53, "asymmetry": 0.9}, "H": {"Vzz_1e21_V_per_m2": 0.38, "asymmetry": 0.28, "isotope": "2H", "quadrupole_coupling_size_MHz": 0.026, "highest_NQR_line_MHz": 0.022}, "S1": {"Vzz_1e21_V_per_m2": 18.3, "asymmetry": 0.22, "Vzz_axis": "towards a neighbouring P", "isotope": "33S", "quadrupole_coupling_size_MHz": 30.7, "highest_NQR_line_MHz": 15.5}, "S2": {"Vzz_1e21_V_per_m2": 16.5, "asymmetry": 0.75, "Vzz_axis": "towards a neighbouring P", "isotope": "33S", "quadrupole_coupling_size_MHz": 27.7, "highest_NQR_line_MHz": 15.1}}}, "structure": {"cell": {"a": 12.066, "b": 7.003, "c": 6.613, "beta": 105.9}, "sites": [["Tl", "4i", 0.2075, 0, 0.7043], ["P", "4i", 0.4722, 0, 0.3224], ["H", "4g", 0, 0.2699, 0], ["S", "4i", 0.3016, 0, 0.2188], ["S", "8j", 0.0512, 0.2578, 0.2563]], "relaxed_in": "r²SCAN", "starting_structure": "a calculated one from the Alexandria database"}, "ground_state": {"method": "r²SCAN", "program": "dft", "energy_above_hull_meV_per_atom": 9, "magnetic_order": "none"}, "notes_on_the_results": {"notes": ["By Löwdin's projections, S1's p orbital along the axis of Vzz holds 1.16 electrons, and the two across it 1.70 each on average; S2's p orbital along the axis of Vzz holds 1.19 electrons, and the two across it 1.64 each on average. These counts move charge from anions to cations, so they compare only between sites with like neighbours, and to about 0.03 electron. In our tests such counts followed large changes of a gradient, but not always those of about 10%.", "Where the asymmetry is near 1, Vzz's sign and axis say little."]}, "run_times": {"this_property": ["r²SCAN single point with electric field gradients (12 atoms, 144 k-points): 18 s on 4 vCPUs (Intel Xeon).", "r²SCAN single point (12 atoms, 144 k-points): 24 s on 4 vCPUs (Intel Xeon).", "Together these used 2.8 vCPU-minutes."]}}